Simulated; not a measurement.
{"formula": "CaSnI4", "space_group": "P2/m", "property": "spin–orbit splittings at the band edges", "method": {"name": "r²SCAN with spin–orbit coupling", "program": "dft", "known_error": "In our tests on 11 semiconductors with no atom heavier than tellurium, r²SCAN's split-off energies were typically 5% under the measured ones (in Carrier and Wei, arXiv:cond-mat/0403409), while its gaps are usually too narrow, and its spin splittings have had only one test against measurement (Sakano et al., arXiv:1205.3005)."}, "notes": ["The bands, and so the gap, were made self-consistent with spin–orbit coupling, with no atom moved.", "The crystal has an inversion, which with time reversal keeps every level twofold, so no band's spins are split.", "Coordinates of k are in the reciprocal axes of the conventional cell.", "The remaining notes are on the crystal's structure and ground state.", "The gap of a halide in r²SCAN+rVV10 is typically 25 to 35% too narrow, by our tests.", "With spin–orbit coupling a gap in r²SCAN+rVV10 is usually too narrow, so it needn't be nearer the real one than the gap without."], "structure": {"cell": {"a": 6.968, "b": 4.469, "c": 7.818, "beta": 90.4}, "sites": [["Ca", "1a", 0, 0, 0], ["Sn", "1f", 0, 0.5, 0.5], ["I", "2m", 0.2601, 0, 0.3282], ["I", "2n", 0.2559, 0.5, 0.8382]], "relaxed_in": "r²SCAN+rVV10", "starting_structure": "a calculated one from the Alexandria database"}, "values": {"r²SCAN_gap_without_the_coupling_eV": 2.67, "r²SCAN_gap_with_the_coupling_eV": 2.5, "valence_top_at": "zone-boundary point k = (0, 0, 0.5)", "conduction_bottom_at": "near k = (0.08, 0, 0)", "valence_spin_splitting_meV": 0, "valence_spin_splitting_coefficient_α_eV_Å": 0, "conduction_spin_splitting_meV": 0, "conduction_spin_splitting_coefficient_α_eV_Å": 0}, "ground_state": {"method": "r²SCAN+rVV10", "program": "dft", "energy_above_hull_meV_per_atom": 0, "magnetic_order": "none"}, "notes_on_the_results": {"notes": ["Without the coupling, neither edge is a threefold level that lies clear of the other bands, so no split-off energy is given."]}, "run_times": {"this_property": ["r²SCAN single point, 2 runs (6 atoms): 10 s (48 k-points) and 18 s (168 k-points) on 4 vCPUs (Intel Xeon).", "r²SCAN single point with band energies, 3 runs (6 atoms, 48 k-points): from 7 s (bands at 10 k-points) to 28 s (bands at 94 k-points) on 4 vCPUs (Intel Xeon), summing to 56 s.", "r²SCAN+SOC single point with band energies (6 atoms, 48 k-points, with a search for the band edges over many further k-points): 14 s on 16 vCPUs (Intel Xeon).", "Together these used 9.3 vCPU-minutes."]}}